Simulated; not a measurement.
{"title": "HF replacing OH on (*O)₃Si(OH), on amorphous SiO₂ with 2.1 OSiMe₃ and 2.1 OH per nm², at site 2", "sort": "exchange of an end group", "process": "chemical etching, by neutral molecules or atoms in a vacuum, with no ions, light or solvent", "equation": "(*O)₃Si(OH) + HF(g) → (*O)₃SiF + H₂O(g)", "notation": "A star marks an atom that is bound to the rest of the solid, a dot a dangling bond, and (g) one molecule or atom in the gas.", "surface": "amorphous SiO₂ with 2.1 OSiMe₃ and 2.1 OH per nm². The values are those of this slab's site 2 alone, and a glass's other sites can differ widely, even with the same formula.", "molecules": ["HF, hydrogen fluoride"], "series": [{"series": "A molecule breaks one of a surface atom's bonds (the proton's relay: none; the surface: amorphous SiO₂ with 2.1 OSiMe₃ and 2.1 OH per nm²; the site: 2; the bond: to OH; the atom's end groups: (OH); the atom's bonds to the solid: 3)", "what_changes": "the etchant", "here": "HF"}, {"series": "A molecule breaks one of a surface atom's bonds (the etchant: HF; the surface: amorphous SiO₂ with 2.1 OSiMe₃ and 2.1 OH per nm²; the site: 2; the bond: to OH; the atom's end groups: (OH); the atom's bonds to the solid: 3)", "what_changes": "the proton's relay", "here": "none"}, {"series": "A molecule breaks one of a surface atom's bonds (the etchant: HF; the proton's relay: none; the atom's end groups: (OH); the atom's bonds to the solid: 3; the kind of bond: an end group's)", "what_changes": "the surface and its site", "here": "amorphous SiO₂ with 2.1 OSiMe₃ and 2.1 OH per nm²; site 2; (*O)₃Si(OH); bond to OH"}], "method": {"slab": "The slab was cut from a glass that the learned potential PET-MAD-S 1.6 quenched from the melt, and that r²SCAN+rVV10 relaxed to zero stress. Its lower part is held, and the cut bonds there are capped with H or OH. That potential chose which silanols to condense, and annealed the top, and r²SCAN+rVV10 then chose among several forms. SiMe₃ took the place of H in half of the silanols. For this record DFT relaxed all but the 34 held atoms of the slab's 137 (Si₃₂C₉H₃₆O₆₀), in a periodic cell of 12.05 by 12.04 Å at 91° (1.45 nm²) that is 27.5 Å high. The cell's sides and the held atoms' places were set beforehand, with our DFT code, another plane-wave PAW code.", "dft": "Plane-wave PAW DFT in VASP 6.6.1, with a cutoff of 500 eV, the Γ point alone, Gaussian smearing of 0.01 eV and a dipole correction. Each gas is one molecule in a box, at the same cutoff. The PAW datasets are VASP's C_GW_new, F_GW_new, H_GW, O_GW_new and Si, whose projectors are applied in real space on slabs. Structures were converged on r²SCAN+rVV10's own forces, to 0.03 eV/Å unless a doubt says otherwise, by our optimiser, in which a learned potential only chooses the next point. Each energy is then a single point from a fresh start, with its total moment held at a whole number. Where a closed shell on a slab had orbitals that polarise easily, or a narrow gap, a start with opposed moments was tried too, and a triplet if that won, if the gap was narrow or, in r²SCAN+rVV10, if one atom had filled and empty levels close together. A molecule with a small gap was tried at other total moments. Other methods began from r²SCAN+rVV10's moments, and on a slab kept an open shell's total. The lowest state is given, and that search can miss a lower one. The values in HSE06-D3(BJ), rev-vdW-DF2 and RPBE are such single points on r²SCAN+rVV10's structures, and not those methods' own minima or saddles. RPBE has no dispersion term, so can put a state that dispersion binds, as it does a large adsorbed molecule, far too high. Short launches in RPBE start each run, seed its spins, and print the charges of r²SCAN+rVV10's orbitals, which they then hold still. Their energies and forces, of which VASP can warn, aren't used. HSE06's exact exchange is on VASP's coarser grid (PRECFOCK = Fast), which by an estimate puts about 1% of such cases off by 0.02 to 0.05 eV, or over 10% of a small value.", "search": "Paths were searched with the potential PET-MAD (PET-MAD-S 1.6, learned from r²SCAN without spin), with D3(BJ) added. From 1 choice of reacting atoms it relaxed 98 poses with the bonds half made, tried to climb from 4 of them to saddles, and drove the bonds from 10 other starts, and found 14 paths, repeats included. 3 of the lowest paths were then tried in DFT. The record gives one that runs downhill from the gas if there is one, and otherwise the lowest, preferring those without side reactions. Each saddle has a negative curvature in DFT, and was followed down on both sides. A lower path, or another reaction altogether, may exist. Any barrier between the gas and the path's start wasn't searched for in DFT. Beside those counts, a second search from 22 new starts, with another learned potential, offered DFT two further paths. The path that is given came from it. The lowest product was also sought by a second search, from new starts.", "clusters": "A value “on a cluster” is the slab's in HSE06-D3(BJ), plus the named method's less HSE06-D3(BJ)'s on H5FO4Si, which is cut from each structure around the reacting atoms, with H on its 3 cut bonds. A gas is its own cluster. Those runs are PySCF's, all-electron and scalar-relativistic (X2C), with density fitting and no counterpoise correction. The functionals are in x2c-TZVPPall with added diffuse functions, and the VV10 and rVV10 terms are evaluated on densities that were converged without them. CCSD(T) is on restricted Hartree–Fock orbitals in x2c-TZVPPall, with a frozen core, and without the empty natural orbitals that MP2 and HSE06 hardly fill. MP2 adds those orbitals and the step to x2c-QZVPPall with diffuse functions, without extrapolating. Whatever the cluster leaves out, such as most of a molecule's binding by dispersion, stays the hybrid's. As a test of the cut, the change from r²SCAN+rVV10 to HSE06-D3(BJ) in the barrier differs by 0.08 eV between cluster and slab, or 7% of that value. In six steps of deposition, ωB97M-V's values on a cluster lay a mean 0.07 eV (6%) from its values on the whole slab in our DFT code, mostly binding more, and 0.19 eV (25%) for one adsorption.", "zero_point_terms": "They are harmonic, from the vibrations of 8 atoms at and around the reacting bonds, with all the others held. DFT's are from central differences of 0.03 Å, which soften the turning of an X–H, so that a free H₂'s or HF's reads up to about 200i cm⁻¹. "}, "known_errors": ["Where 17 saddles from the same search were set against experiments, mostly for small molecules on silicon and metals, r²SCAN+rVV10's energy from the gas was off by 0.38 eV on average (70% of their mean size), and too low in 16. Against seven measured activation energies of eliminations from silanes, halodisilanes and germanes in the gas, r²SCAN+rVV10 with zero-point terms was off by 0.18 eV on average (8%), and missed our mark on the changes between like reactions (0.28 eV off, or about 100% of their mean size). On those molecules ωB97M-V (7%) and CCSD(T) (5%) met our marks. The highest step of one atom's removal didn't predict the measured activation energies of eight whole etches of Si and SiO₂, and missed our mark. Three of those, all by halogens or their atoms, had a stage for which no path to a stable product was found, and the other five were off by 0.8 eV on average (about 80%). These checks, and any counts of repeated searches, are from calculations in our DFT code, another code. The quickest 26 of 28 steps that were searched afresh in both codes had the same sort of outcome, though in one a search found only a part of the path. Their r²SCAN+rVV10 barriers and other energies differed by a mean 0.018 eV (under 2%), and by at most 0.05 eV but for two reaction energies (0.13 and 0.28 eV), whose searches probably found different products. The other 2 weren't compared.", "In a random 44 steps with a whole barrier, a harder search from another seed moved that by a mean 0.04 eV (3%), and lowered no highest saddle by over 0.05 eV, but in two it found only a barrier 0.3 or 0.5 eV (5 or 48%) higher. Of eight with a partial or stray path, it lowered one by 1.05 eV (75% of those barriers' mean). Of 11 with no barrier, it gave a saddle in one. ", "Energies are electronic ones, extrapolated to no smearing, with no zero-point, thermal or entropy terms and no spin–orbit coupling. They hold for this slab and coverage, and the slab's size wasn't varied for this case."], "doubts": ["This is one patch of 1.5 nm² of one glass, whose sites differ from each other and from other patches'. It has strained small rings, and hollows about 5 Å deep."], "reacting_bonds": {"mechanism_searched": "The reacting Si atom gains F, and the O atom from which it parts gains H.", "site_and_mechanism": "directly", "bonds_to_form": ["Si69–F138", "O90–H139"], "bonds_to_break": ["F138–H139", "Si69–O90"]}, "outcome": "Two saddles were found on the path.", "values": [{"quantity": "barrier", "definition": "The energy of saddle 1 less that of the adsorbed complex. It's the path's largest rise from a minimum to a later saddle. The path itself starts 0.21 eV above the latter, and no barrier between those two was calculated.", "eV": {"r²SCAN+rVV10": 1.14, "CCSD(T) on a cluster": 1.33, "HSE06-D3(BJ)": 1.19, "rev-vdW-DF2": 1.06, "RPBE": 1.23, "ωB97M-V on a cluster": 1.2}, "agreement": "The slab's 3 methods with dispersion span 0.13 eV, or 11% of r²SCAN+rVV10's value.", "zero_point_term_to_add_eV": {"r²SCAN+rVV10": -0.07}}, {"quantity": "saddle's energy from the gas", "definition": "The energy of saddle 1 less that of the reactants apart. It's negative where the saddle lies below the gas's level.", "eV": {"r²SCAN+rVV10": 0.57, "CCSD(T) on a cluster": 0.88, "HSE06-D3(BJ)": 0.74, "rev-vdW-DF2": 0.57, "RPBE": 1.06, "ωB97M-V on a cluster": 0.74}, "agreement": "The slab's 3 methods with dispersion agree on the sign, and span 0.17 eV, or 30% of r²SCAN+rVV10's value. RPBE, without dispersion, has the same sign as r²SCAN+rVV10.", "zero_point_term_to_add_eV": {"r²SCAN+rVV10": 0.02}}, {"quantity": "reverse barrier", "definition": "The energy of saddle 1 less that of the path's end. It's the largest such rise on the way back from the path's end.", "eV": {"r²SCAN+rVV10": 1.33, "CCSD(T) on a cluster": 1.51, "HSE06-D3(BJ)": 1.36, "rev-vdW-DF2": 1.21, "RPBE": 1.46, "ωB97M-V on a cluster": 1.37}, "agreement": "The slab's 3 methods with dispersion span 0.15 eV, or 11% of r²SCAN+rVV10's value.", "zero_point_term_to_add_eV": {"r²SCAN+rVV10": -0.08}}, {"quantity": "adsorption energy", "definition": "The energy of the adsorbed complex less that of the reactants apart. It's negative where the gas binds, before it reacts. Only places near the reacting sites were searched.", "eV": {"r²SCAN+rVV10": -0.57, "CCSD(T) on a cluster": -0.45, "HSE06-D3(BJ)": -0.46, "rev-vdW-DF2": -0.48, "RPBE": -0.16, "ωB97M-V on a cluster": -0.46}, "agreement": "The slab's 3 methods with dispersion agree on the sign, and span 0.11 eV, or 19% of r²SCAN+rVV10's value. RPBE, without dispersion, has the same sign as r²SCAN+rVV10.", "zero_point_term_to_add_eV": {"r²SCAN+rVV10": 0.09}}, {"quantity": "reaction energy", "definition": "The energy of the products apart less that of the reactants apart. It's negative where the step releases energy. The surface after was relaxed from this path's end, and may not be in its lowest form.", "eV": {"r²SCAN+rVV10": -0.15, "CCSD(T) on a cluster": -0.1, "HSE06-D3(BJ)": -0.07, "rev-vdW-DF2": -0.1, "RPBE": -0.23, "ωB97M-V on a cluster": -0.09}, "agreement": "The slab's 3 methods with dispersion agree on the sign, and span 0.08 eV, or 53% of r²SCAN+rVV10's value. RPBE, without dispersion, has the same sign as r²SCAN+rVV10.", "zero_point_term_to_add_eV": {"r²SCAN+rVV10": 0.01}}, {"quantity": "reaction energy before anything leaves", "definition": "The energy of the path's end less that of the reactants apart.", "eV": {"r²SCAN+rVV10": -0.76, "CCSD(T) on a cluster": -0.63, "HSE06-D3(BJ)": -0.62, "rev-vdW-DF2": -0.64, "RPBE": -0.4, "ωB97M-V on a cluster": -0.63}, "agreement": "The slab's 3 methods with dispersion agree on the sign, and span 0.14 eV, or 18% of r²SCAN+rVV10's value. RPBE, without dispersion, has the same sign as r²SCAN+rVV10.", "zero_point_term_to_add_eV": {"r²SCAN+rVV10": 0.1}}, {"quantity": "desorption energy of what leaves", "definition": "The energy of the products apart less that of the path's end. It includes the surface's relaxation afterwards, and no barrier to it was searched for.", "eV": {"r²SCAN+rVV10": 0.61, "CCSD(T) on a cluster": 0.53, "HSE06-D3(BJ)": 0.55, "rev-vdW-DF2": 0.54, "RPBE": 0.17, "ωB97M-V on a cluster": 0.54}, "agreement": "The slab's 3 methods with dispersion agree on the sign, and span 0.07 eV, or 11% of r²SCAN+rVV10's value. RPBE, without dispersion, has the same sign as r²SCAN+rVV10.", "zero_point_term_to_add_eV": {"r²SCAN+rVV10": -0.09}}], "rate_constants": {"about": "log₁₀ of rates in s⁻¹ over one saddle at one site, by harmonic transition-state theory. Each takes its method's energies, and r²SCAN+rVV10's quantum vibrations of the atoms that the zero-point terms cover, with those under 50 cm⁻¹ raised to that. The spread is that of the methods with dispersion. It isn't the whole error, since tunnelling, other paths, anharmonic motion and the other atoms' entropy are left out. None is given where a barrier is too low for the theory, or from a molecule that the method binds by under 3kT. They haven't been checked against measurements, and aren't rates of growth or etching.", "tables": [{"of": "From the gas over saddle 1. It's for a free site and an ideal gas at 1 Torr, and holds while adsorbed molecules mostly desorb again. None is given where they would mostly fill the site.", "rates": [{"celsius": 25, "log10_per_second": {"r²SCAN+rVV10": -7.2, "CCSD(T) on a cluster": -12.4, "HSE06-D3(BJ)": -10.0, "rev-vdW-DF2": -7.2, "RPBE": -15.5, "ωB97M-V on a cluster": -10.1}, "spread_in_decades": 5.2}, {"celsius": 250, "log10_per_second": {"r²SCAN+rVV10": -3.2, "CCSD(T) on a cluster": -6.2, "HSE06-D3(BJ)": -4.8, "rev-vdW-DF2": -3.2, "RPBE": -7.9, "ωB97M-V on a cluster": -4.8}, "spread_in_decades": 3.0}, {"celsius": 600, "log10_per_second": {"r²SCAN+rVV10": -1.0, "CCSD(T) on a cluster": -2.8, "HSE06-D3(BJ)": -2.0, "rev-vdW-DF2": -1.0, "RPBE": -3.9, "ωB97M-V on a cluster": -2.0}, "spread_in_decades": 1.8}]}, {"of": "From the adsorbed complex over saddle 1. The molecule can desorb instead, so this doesn't rank gases by how readily they react.", "rates": [{"celsius": 25, "log10_per_second": {"r²SCAN+rVV10": -6.0, "CCSD(T) on a cluster": -9.2, "HSE06-D3(BJ)": -6.9, "rev-vdW-DF2": -4.6, "RPBE": null, "ωB97M-V on a cluster": -7.1}, "spread_in_decades": 4.6}, {"celsius": 250, "log10_per_second": {"r²SCAN+rVV10": 1.7, "CCSD(T) on a cluster": -0.1, "HSE06-D3(BJ)": 1.2, "rev-vdW-DF2": 2.5, "RPBE": null, "ωB97M-V on a cluster": 1.1}, "spread_in_decades": 2.6}, {"celsius": 600, "log10_per_second": {"r²SCAN+rVV10": 5.8, "CCSD(T) on a cluster": 4.7, "HSE06-D3(BJ)": 5.5, "rev-vdW-DF2": 6.3, "RPBE": null, "ωB97M-V on a cluster": 5.5}, "spread_in_decades": 1.6}]}, {"of": "Backwards from the path's end over saddle 1. The molecule can desorb instead, so this doesn't rank gases by how readily they react.", "rates": [{"celsius": 25, "log10_per_second": {"r²SCAN+rVV10": -9.1, "CCSD(T) on a cluster": -12.2, "HSE06-D3(BJ)": -9.6, "rev-vdW-DF2": -7.1, "RPBE": -11.4, "ωB97M-V on a cluster": -9.8}, "spread_in_decades": 5.1}, {"celsius": 250, "log10_per_second": {"r²SCAN+rVV10": -0.2, "CCSD(T) on a cluster": -2.0, "HSE06-D3(BJ)": -0.5, "rev-vdW-DF2": 0.9, "RPBE": null, "ωB97M-V on a cluster": -0.7}, "spread_in_decades": 2.9}, {"celsius": 600, "log10_per_second": {"r²SCAN+rVV10": 4.5, "CCSD(T) on a cluster": 3.4, "HSE06-D3(BJ)": 4.3, "rev-vdW-DF2": 5.1, "RPBE": null, "ωB97M-V on a cluster": 4.2}, "spread_in_decades": 1.7}]}]}, "notes": ["A separate search over sites and conformers found no product of this equation alone that lies more than 0.05 eV below this path's."], "states": {"about": "All of these are r²SCAN+rVV10's, unless a key names another method. An atom's number is its place in the cell, and a bonded neighbour is any atom within about 1.3 times the sum of the covalent radii, which at a saddle can be a mere contact. Energies count from the surface before the step, with any arriving gas far away. An imaginary wavenumber is from DFT's curvature along a direction that the optimiser's model gave, so its size is roughly a lower limit. Stiff vibrations are the harmonic ones above 1300 cm⁻¹, of the atoms around the reacting bonds alone. A slab's gap and edges are those of the whole thin slab at its k-points, surface states and underside included, so they aren't the material's own. Where a molecule has no bound empty level, its LUMO is a state of its box. The dipole is the whole cell's, and is positive where its positive end is on top. Bader's charges are from VASP's smooth valence density, in basins that critic2 found, and in tests lay up to 0.23 e from those of our DFT code (about 6% of Si's, and 10% of H's). ", "in_order": [{"state": "the surface before the step", "is": "a minimum", "lengths_Å": {"Si69–O90": 1.62}, "stiff_vibrations_per_cm": [3728], "bonded_neighbours_Å": {"Si69": "O77 1.60, O76 1.61, O90 1.62, O58 1.65", "O90": "H91 0.97, Si69 1.62"}, "bader_charges_e": {"Si69": 3.23, "O90": -1.47}, "gap_eV": {"r²SCAN+rVV10": 5.6, "HSE06-D3(BJ)": 6.5}, "band_edges_from_the_vacuum_eV": {"r²SCAN+rVV10": {"highest_filled": -7.0, "lowest_empty": -1.4}, "HSE06-D3(BJ)": {"highest_filled": -7.68, "lowest_empty": -1.18}}, "dipole_e_Å": -0.08}, {"state": "the arriving gas", "is": "a molecule of HF", "lengths_Å": {"F138–H139": 0.92}, "stiff_vibrations_per_cm": [4055], "bonded_neighbours_Å": {"F138": "H139 0.92", "H139": "F138 0.92"}, "bader_charges_e": {"F138": -0.77, "H139": 0.77}, "homo_lumo_gap_eV": {"r²SCAN+rVV10": 9.72, "HSE06-D3(BJ)": 10.73}}, {"state": "the adsorbed complex", "is": "a minimum off the path, the lowest that was found with the gas whole, which may lie at another site", "energy_eV": -0.57, "lengths_Å": {"F138–H139": 0.96, "H139–O92": 1.61, "F138–O92": 2.56}, "stiff_vibrations_per_cm": [3326, 3691], "bonded_neighbours_Å": {"O92": "H93 0.98, Si72 1.64", "F138": "H139 0.96", "H139": "F138 0.96"}, "bader_charges_e": {"O92": -1.5, "F138": -0.84, "H139": 0.79, "sum over the atoms from the gas": -0.05}, "gap_eV": {"r²SCAN+rVV10": 5.67, "HSE06-D3(BJ)": 6.56}, "dipole_e_Å": 0.01}, {"state": "the path's start", "is": "a minimum", "energy_eV": -0.36, "lengths_Å": {"Si69–F138": 3.31, "O90–H139": 1.73, "F138–H139": 0.94, "Si69–O90": 1.64}}, {"state": "saddle 1", "is": "a saddle", "energy_eV": 0.57, "lengths_Å": {"Si69–F138": 1.97, "O90–H139": 1.14, "F138–H139": 1.23, "Si69–O90": 1.74}, "angles_deg": {"H139–F138–Si69": 74, "O90–Si69–F138": 70, "F138–H139–O90": 129, "Si69–O90–H139": 86}, "imaginary_wavenumber_per_cm": 724, "stiff_vibrations_per_cm": [2053, 3439], "bonded_neighbours_Å": {"Si69": "O76 1.60, O77 1.61, O58 1.71, O90 1.74, F138 1.97", "O90": "H91 0.98, H139 1.14, Si69 1.74", "F138": "H139 1.23, Si69 1.97", "H139": "O90 1.14, F138 1.23"}, "bader_charges_e": {"Si69": 3.24, "O90": -1.48, "F138": -0.8, "H139": 0.7}, "gap_eV": {"r²SCAN+rVV10": 5.58, "HSE06-D3(BJ)": 6.47}, "dipole_e_Å": -0.15}, {"state": "intermediate 1", "is": "a minimum", "energy_eV": -0.02, "lengths_Å": {"Si69–F138": 1.66, "O90–H139": 0.97, "F138–H139": 2.13, "Si69–O90": 1.85}}, {"state": "saddle 2", "is": "a saddle", "energy_eV": 0.12, "lengths_Å": {"Si69–F138": 1.62, "O90–H139": 0.97, "F138–H139": 2.14, "Si69–O90": 2.34}, "angles_deg": {"H139–F138–Si69": 92, "O90–Si69–F138": 70, "F138–H139–O90": 91, "Si69–O90–H139": 103}, "stiff_vibrations_per_cm": [1604, 3541, 3716], "bonded_neighbours_Å": {"Si69": "O76 1.60, O77 1.63, O58 1.68, F138 1.62", "O90": "H139 0.97, H91 0.98", "F138": "Si69 1.62", "H139": "O90 0.97"}, "bader_charges_e": {"Si69": 3.24, "O90": -1.33, "F138": -0.85, "H139": 0.64}, "gap_eV": {"r²SCAN+rVV10": 5.58, "HSE06-D3(BJ)": 6.49}, "dipole_e_Å": -0.09}, {"state": "the path's end", "is": "a minimum", "energy_eV": -0.76, "lengths_Å": {"Si69–F138": 1.59, "O90–H139": 0.97, "F138–H139": 2.96, "Si69–O90": 4.14}, "stiff_vibrations_per_cm": [1653, 3716, 3787], "bonded_neighbours_Å": {"Si69": "O77 1.59, O76 1.60, O58 1.63, F138 1.59", "O90": "H139 0.97, H91 0.97", "F138": "Si69 1.59", "H139": "O90 0.97"}, "bader_charges_e": {"Si69": 3.25, "O90": -1.29, "F138": -0.85, "H139": 0.66}, "gap_eV": {"r²SCAN+rVV10": 5.51, "HSE06-D3(BJ)": 6.39}, "dipole_e_Å": 0.08}, {"state": "the surface after the step", "is": "a minimum", "lengths_Å": {"Si69–F138": 1.58}, "bonded_neighbours_Å": {"Si69": "F138 1.58, O77 1.59, O76 1.61, O58 1.64", "F138": "Si69 1.58"}, "bader_charges_e": {"Si69": 3.25, "F138": -0.85}, "gap_eV": {"r²SCAN+rVV10": 5.57, "HSE06-D3(BJ)": 6.45}, "band_edges_from_the_vacuum_eV": {"r²SCAN+rVV10": {"highest_filled": -6.84, "lowest_empty": -1.27}, "HSE06-D3(BJ)": {"highest_filled": -7.5, "lowest_empty": -1.05}}, "dipole_e_Å": 0.06}, {"state": "the leaving gas", "is": "a molecule of H₂O", "lengths_Å": {"O90–H139": 0.96}, "stiff_vibrations_per_cm": [1633, 3782, 3886], "bonded_neighbours_Å": {"O90": "H139 0.96, H91 0.96", "H139": "O90 0.96"}, "bader_charges_e": {"O90": -1.23, "H139": 0.61}, "homo_lumo_gap_eV": {"r²SCAN+rVV10": 7.2, "HSE06-D3(BJ)": 7.96}}]}, "structures": {"about": "Positions in Å of the reacting groups and the atoms that hold them, with the vacuum along +z. The minima and saddles are r²SCAN+rVV10's. The slab is periodic in its plane, so two bonded atoms may be printed a cell apart.", "the path's start": "O58 5.84 11.26 12.69; Si69 5.91 11.29 14.33; O76 4.56 10.67 14.93; O77 5.96 12.81 14.83; O90 7.14 10.37 14.89; H91 7.95 10.33 14.35; F138 7.30 11.39 17.33; H139 7.35 10.93 16.51", "saddle 1": "O58 5.88 11.19 12.76; Si69 5.97 11.27 14.47; O76 4.58 10.61 14.94; O77 5.91 12.87 14.64; O90 7.29 10.14 14.57; H91 7.98 10.14 13.87; F138 6.63 11.18 16.32; H139 7.38 10.48 15.66", "saddle 2": "O58 6.03 11.17 12.89; Si69 5.92 11.40 14.55; O76 4.55 10.69 14.98; O77 5.74 13.02 14.53; O90 7.30 9.52 14.49; H91 7.73 9.56 13.62; F138 6.78 11.32 15.91; H139 7.98 9.73 15.15", "the path's end": "O58 5.84 11.32 12.70; Si69 5.87 11.40 14.33; O76 4.54 10.73 14.93; O77 5.97 12.89 14.87; O90 7.38 8.32 16.66; H91 7.02 9.00 16.07; F138 7.09 10.53 14.87; H139 8.33 8.52 16.66"}, "run_times": ["search for the step's paths with the learned potential PET-MAD and D3(BJ) (139 atoms): 2,298 s on 16 vCPUs (AMD EPYC).", "starts for a second search with the learned potential PET-MAD and D3(BJ) (139 atoms): 487 s on 8 vCPUs (AMD EPYC).", "searches for saddles and their ends with a learned potential, and not DFT (139 atoms): 35 s on one shared H100.", "single points on a second search's paths with the learned potential PET-MAD and D3(BJ) (139 atoms): 286 s on 4 vCPUs (Intel Xeon).", "search for the lowest product with the learned potential PET-MAD and D3(BJ) (139 atoms): 328 s on 16 vCPUs (Intel Xeon).", "first guesses at the step's saddles with the learned potential PET-MAD and D3(BJ) (139 atoms): 343 s on 16 vCPUs (Intel Xeon).", "relaxations with a learned potential, and not DFT (136 atoms): 11 s on one shared H100.", "checks of the proposed structures with the learned potential PET-MAD and D3(BJ) (139 atoms): 68 s on 8 vCPUs (Intel Xeon).", "single points of a molecule or a capped cluster in HSE06-D3(BJ), ωB97M-V, r²SCAN+rVV10, in a triple-zeta basis, in PySCF, 8 runs (2 to 11 atoms): 10 to 115 s each on 8 vCPUs (AMD EPYC, Intel Xeon).", "CCSD(T) of a molecule or a capped cluster in a triple-zeta basis, with MP2 in a quadruple-zeta one, in PySCF, 8 runs (2 to 11 atoms): 8 to 202 s each on 8 vCPUs (AMD EPYC, Intel Xeon)."]}